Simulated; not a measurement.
{"formula": "La2O3", "space_group": "P-3m1", "property": "electric field gradients and quadrupole couplings", "method": {"name": "r²SCAN", "program": "dft", "known_error": "In our tests on 74 crystals, 83 quadrupole couplings of various elements lay typically 10% from the measured ones, and within 25% four times in five, though small ones can be far off."}, "notes": ["The gradients are for atoms at rest. Vzz is the tensor's principal value of largest size. A coupling is the size of eQVzz/h, for the isotope's tabulated quadrupole moment Q (Stone, IAEA, INDC(NDS)-0833, 2021). A site's number counts its element's sites in the structure's order.", "The remaining notes are on the crystal's structure and ground state.", "The gap in r²SCAN is typically 20 to 30% too narrow, by our tests."], "structure": {"cell": {"a": 3.935, "c": 6.126}, "sites": [["La", "2d", "1/3", "2/3", 0.2461], ["O", "1a", 0, 0, 0], ["O", "2d", "1/3", "2/3", 0.6461]], "relaxed_in": "r²SCAN", "starting_structure": "a calculated one from the Materials Project"}, "values": {"sites": {"La": {"Vzz_1e21_V_per_m2": 11.7, "asymmetry": 0.0, "Vzz_axis": "along c (towards a neighbouring O)", "isotope": "139La", "quadrupole_coupling_size_MHz": 58.3, "highest_NQR_line_MHz": 12.5}, "O1": {"Vzz_1e21_V_per_m2": -0.89, "asymmetry": 0.0, "isotope": "17O", "quadrupole_coupling_size_MHz": 0.55, "highest_NQR_line_MHz": 0.165}, "O2": {"Vzz_1e21_V_per_m2": 0.77, "asymmetry": 0.0, "isotope": "17O", "quadrupole_coupling_size_MHz": 0.477, "highest_NQR_line_MHz": 0.143}}}, "measured": ["The measured quadrupole coupling of its La atoms is 59 MHz, for ¹³⁹La, by nuclear magnetic resonance, on a powder (Spencer Noakes, thesis, 2013)."], "ground_state": {"method": "r²SCAN", "program": "dft", "energy_above_hull_meV_per_atom": 0, "magnetic_order": "none"}, "run_times": {"this_property": ["r²SCAN single point with electric field gradients (5 atoms, 450 k-points): 3 s on 4 vCPUs (AMD EPYC)."]}}